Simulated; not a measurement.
{"formula": "LaMgIr", "space_group": "P-62m", "property": "plasma frequency and Fermi velocity", "method": {"name": "r²SCAN", "program": "The DFT code and BoltzTraP2 26.3.1", "known_error": "In our tests on 28 metals, its plasma frequencies missed the measured ones by 13% in the median and were mostly too high, most of all in the magnets Fe and FeSn, at 1.7 and 2.6 times the measured."}, "notes": ["BoltzTraP2 interpolated the bands from 576 irreducible k-points. The sums over the Fermi surface are at 300 K, without spin–orbit coupling. The plasma frequency is Drude's, unscreened. All electrons are taken to have one mean free path λ, which isn't calculated. Correlations that make electrons heavier are left out."], "caution": "The crystal's structure or ground state is in some doubt; see the notes after the results.", "values": {"plasma_frequency_eV": 2.46, "rms_fermi_velocity_1e5_m_per_s": 3.05, "resistivity_times_mean_free_path_1e-16_ohm_m2": 28.3, "lowest_plasma_frequency_eV": 2.32, "highest_plasma_frequency_eV": 2.72, "resistivity_times_mean_free_path_along_best_axis_1e-16_ohm_m2": 26.5, "resistivity_times_mean_free_path_along_worst_axis_1e-16_ohm_m2": 29.2}, "structure": {"cell": {"a": 7.462, "c": 4.191}, "sites": [["La", "3f", 0.4146, 0, 0], ["Mg", "3g", 0.764, 0, 0.5], ["Ir", "1a", 0, 0, 0], ["Ir", "2d", "1/3", "2/3", 0.5]], "relaxed_in": "r²SCAN", "starting_structure": "a calculated one from the Open Quantum Materials Database"}, "ground_state": {"method": "r²SCAN", "program": "dft", "energy_above_hull_meV_per_atom": 11, "magnetic_order": "none"}, "notes_on_the_results": {"notes": ["The plasma frequency is 2.32 eV in the ab plane and 2.72 along c, with a root mean square of 2.46. On their own k-mesh, these sums have 0.56 states per eV and atom at the Fermi level.", "The resistivity times λ is 29.2 × 10⁻¹⁶ Ω m² in the ab plane and 26.5 along c, with a harmonic mean of 28.3.", "The remaining notes are on the crystal's structure and ground state.", "The crystal lies 11 meV per atom above another structure of this formula, one built by analogy with a form of LaMgRh, in space group Pnma."]}, "run_times": {"this_property": ["r²SCAN single point with band energies (9 atoms, 270 k-points, bands at 48 k-points): 28 s on 4 vCPUs (Intel Xeon).", "r²SCAN single point with band energies, 6 runs (9 atoms, 270 k-points): from 12 s (bands at 108 k-points) to 30 s (bands at 320 k-points) on 16 vCPUs, summing to 2.0 min.", "BoltzTraP2, band interpolation and Boltzmann transport, 4 runs (9 atoms): from 3 s (6 bands, 48 irreducible k-points) to 5 s (7 bands, 576 irreducible k-points) on 4 vCPUs (Intel Xeon), summing to 14 s.", "Together these used 36 vCPU-minutes."]}}